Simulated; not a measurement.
{"formula": "AgGaSe2", "space_group": "I-42d", "property": "the electronic and static permittivities, Born charges and optical vibrations at Γ", "method": {"name": "the dielectric response, starting from the crystal as relaxed in PBEsol", "program": "our DFT code", "as_run": ["Our DFT code calculated the response to a field and the vibrations at Γ by perturbation theory in PBEsol, for the relaxed crystal. The k-mesh may be coarse for the vibrations. It wasn't refined further, since a small error in their forces would change the static permittivity by under 4%."], "in_general": "Perturbation theory gives the electronic permittivity and, except in most magnets, the Born charges. Where it can't take the ground state's functional, another stands in. Harmonic vibrations give the ions' part. Against measurements, r²SCAN's electronic permittivity was typically 5% off (HSE06's 2%), at worst 31% high or 66% low, and the top frequency 3%. Across 120 crystals, r²SCAN's static permittivity was typically 4% off below 20, and 21% above. Our DFT code gives the electrons' response and force constants. A repeat uses VASP. Our own scripts take slopes where runs give only forces or Berry phases, impose symmetry and sum rules, find the modes, and apply Gonze and Lee's formulas.", "caveats": ["In our tests r²SCAN's ε∞ was 7% above measurement in GaAs, but 29% in Cu₂O, whose band edge has d states."]}, "caution": "Some of these results are doubtful; see the notes after them.", "values": {"electronic_permittivity": null, "static_permittivity": null, "refractive_index": null, "birefringence": null, "lowest_optical_vibration_at_Γ_in_cm⁻¹": null, "highest_vibration_at_Γ_without_the_longitudinal_shift_in_cm⁻¹": null, "highest_vibration_at_Γ_with_the_longitudinal_shift_in_cm⁻¹": null}, "structure": {"cell": {"a": 5.919, "c": 11.093}, "sites": [["Ag", "4a", 0, 0, 0], ["Ga", "4b", 0, 0, 0.5], ["Se", "8d", 0.2753, 0.25, 0.125]], "relaxed_in": "PBEsol", "starting_structure": "a measured one from the Crystallography Open Database"}, "notes_on_the_results": {"notes": ["Our DFT code calculated the response to a field and the vibrations at Γ by perturbation theory in PBEsol, for the relaxed crystal. The k-mesh may be coarse for the vibrations. It wasn't refined further, since a small error in their forces would change the static permittivity by under 4%.", "This tool's values are printed only as calculated, and are too unsure to count as results. In PBEsol the least direct gap is only 0.23 eV, which is under the limit that we set for relying on the response to a field. The response to a field didn't converge with the k-points. Our DFT code puts the error of ε∞ at 9.1.", "Electronic permittivity ε∞, with the ions held: 10.28 in the plane of a and b and 11.14 along c, with a mean of 10.57. Well below the gap and above the vibrations, the mean gives a refractive index of 3.251, and the birefringence is 0.131, with the higher index for a field along c. In PBEsol, whose gaps are usually too narrow, the least direct gap is only 0.23 eV, so the index and the figures that follow from it may be too large. In our tests r²SCAN's ε∞ was 7% above measurement in GaAs, but 29% in Cu₂O, whose band edge has d states.", "Born charges in e, as means over directions: Ag +1.20, Ga +2.71, Se −1.95 (principal values −2.90, −1.68 and −1.28).", "Static permittivity, with the ions free and the cell held: 13.0 in the plane of a and b and 14.1 along c, with a mean of 13.4. Of the 2.79 that the ions add to the mean, 1.17 comes from the vibration at 234 cm⁻¹ (kinetic energy 56% Ga and 43% Se), 0.54 from that at 236 cm⁻¹ (59% Se and 41% Ga) and 0.44 from that at 156 cm⁻¹ (70% Se and 23% Ag). The lowest vibration that adds 0.1 or more is at 25 cm⁻¹ (64% Ag and 31% Se), and adds 0.15. The polar vibrations' mean frequency, weighted by what each adds and taken over inverse squares, is 93 cm⁻¹.", "Optical vibrations at Γ, without the longitudinal shift, in cm⁻¹: 25* (×2), 54*, 59, 79* (×2), 132* (×2), 153, 156*, 160, 165* (×2), 173, 195, 233, 234* (×2), 236*, 237* (×2). Those marked * are infrared-active. The lowest one's kinetic energy is 64% Ag and 31% Se, and the highest one's 51% Ga and 48% Se. With the field that a long polar wave brings, the highest frequency in any direction is 254 cm⁻¹, and that vibration's kinetic energy is 56% Ga and 43% Se."], "on_the_method": {"caveats": ["This tool's values are printed only as calculated, and are too unsure to count as results.", "In PBEsol, whose gaps are usually too narrow, the least direct gap is only 0.23 eV, so the index and the figures that follow from it may be too large."]}}, "run_times": {"this_calculation": ["Our DFT code, PBEsol DFPT Γ-point phonons, permittivity and Born charges with their ground state (8 atoms, 200 k-points, 800-point k-mesh for the field's response in a reduced basis): 2.8 min on 16 vCPUs (Intel Xeon).", "Our DFT code, PBEsol DFPT permittivity and Born charges with their ground state (8 atoms, 800 k-points, 1,920-point k-mesh for the field's response in a reduced basis): 3.1 min on 32 vCPUs (AMD EPYC).", "Together these used 2.4 vCPU-hours."]}}